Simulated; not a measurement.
{"material": "amorphous Y₂O₃ on monolayer WS₂", "family": "amorphous insulators on monolayer channels", "design": {"channel": "WS2", "host": "Y", "guest": null, "share": 0.5, "nitrogen": 0}, "what": "one periodic stack of partly crystallised Y₂O₃ and monolayer WS₂, with two interfaces", "formula": "W12Y44H8O70S24", "method": "A stack is periodic, with one perfect trigonal prismatic sheet of 12 formula units between the two faces of a film of the insulator. The film was melted and quenched alone by the learned potential PET-MAD, with every mass set to 25 u, and four hydrogens on each face, which extra anions balance (two H₂O in an oxide). Restraints kept it within 21 Å, the anions apart, and each hydrogen on an anion near its face. That potential, with D3's dispersion, laid the sheet on the film and set the stack's height. Then r²SCAN+rVV10 relaxed its atoms for up to about eight steps at Γ, and r²SCAN at one other k-point lined up the sheet and the film's middle by the potentials at their atoms. The insulator's edges are medians over 6 cells of the glass alone, which PET-MAD quenched and r²SCAN relaxed. They are from PBE0 with 1/ε∞ of exact exchange, in one snapshot of PET-MAD's zero-point and 300 K vibrations. The sheet is cut from the 2H crystal, as r²SCAN+rVV10 relaxes that. Its edges are the free sheet's in HSE06, each moved as spin–orbit coupling moves r²SCAN's. The code is our DFT code, but for the crystal, the spin–orbit shifts and the glass's ε∞, which are VASP's.", "check_against_measurements": {"summary": "This method failed its check, against 20 barriers for holes by photoemission on MoS₂ and WS₂ of one or more layers. A change of insulator was 1.31 eV off (root mean square), where 0.5 was allowed and predicting no change gives 1.28. The values were 1.0 eV off, and the worst, one each of TiO₂ and ZnO, 2.5 eV. Three changes of channel on silica were 0.95 eV off, against 0.57. Six conduction edges by internal photoemission were from 0.4 eV too low to 1.4 eV too high. These figures are from before hydrogen was tethered to the anions in the melt. The channel's gap, which the barrier for electrons subtracts, is unchecked, as are the density, the permittivity and the bonds.", "properties": {}}, "caveats": ["The barriers rest on the dipoles of the film's faces, which the potential and the assumed amount of hydrogen set, and the standard errors leave that out. The potential feels no long-range field, and nothing keeps a film unpolarised. So a stack's barriers are for the film's middle, between faces whose own can differ by 2 eV. An insulator that is grown on a sheet may meet it quite differently, and its screening of the sheet's gap isn't included.", "A stack has a gap if r²SCAN gives it over 0.3 eV at its one k-point. The others are averaged in, and the mean is unsound if they are the majority.", "By our own rule, a cell is partly crystallised if its cations' strongest Bragg peak is over half a perfect crystal's. Glassy ones have 0.15 to 0.4 of it, and some lie between.", "The hybrid's gaps of these glasses can miss those of real films by about 2 eV either way. Silica's is 9.9 eV against a measured 8.9 (Afanas'ev and Stesmans, 2000).", "The quick quench leaves defects in some films, such as molecules of water, or silicon with under four anions."], "caution": "Some of these results are doubtful; see the notes after them.", "against_photoemission": "In this design's mean, the barrier for holes is 1.70 eV below one group's measured value.", "this_stack": {"electron_barrier_ev": 3.067, "hole_barrier_ev": null, "r2scan_gap_at_one_k_point_ev": 1.5}, "mean_of_all_stacks": {"electron_barrier_ev": 3.091, "hole_barrier_ev": null, "percent_with_a_gap": 100.0}, "partly_crystallised": true, "strongest_bragg_peak_of_the_cations": 0.629, "closest_pair_across_without_hydrogen": {"atoms": "S–O", "angstrom": 3.04}, "hydrogens_on_no_anion": 0, "quench_ps": 14.1, "structure_from_learned_potential": {"lattice_angstrom": [[10.97, 0.0, 0.0], [-5.485, 9.5, 0.0], [0.0, 0.0, 24.58]], "sites_fractional": [["W", 0.1433, 0.6463, 0.0567], ["S", 0.8101, 0.3126, 0.9932], ["S", 0.8086, 0.3118, 0.1205], ["W", 0.3087, 0.9776, 0.0556], ["S", 0.9753, 0.6452, 0.9942], ["S", 0.976, 0.6472, 0.12], ["W", 0.1405, 0.1437, 0.0552], ["S", 0.8089, 0.8122, 0.992], ["S", 0.8081, 0.8126, 0.1178], ["W", 0.3098, 0.4797, 0.0561], ["S", 0.9743, 0.1458, 0.9921], ["S", 0.9761, 0.1448, 0.1196], ["W", 0.4753, 0.8111, 0.056], ["S", 0.142, 0.4793, 0.9929], ["S", 0.1433, 0.4791, 0.12], ["W", 0.4767, 0.3121, 0.0556], ["S", 0.1425, 0.978, 0.9917], ["S", 0.1426, 0.9787, 0.1189], ["W", 0.6413, 0.6443, 0.0557], ["S", 0.3088, 0.3127, 0.9929], ["S", 0.3081, 0.3091, 0.118], ["W", 0.8091, 0.9796, 0.0557], ["S", 0.4757, 0.6446, 0.9921], ["S", 0.4757, 0.6453, 0.1197], ["W", 0.6429, 0.1456, 0.0563], ["S", 0.3087, 0.811, 0.9922], ["S", 0.3101, 0.8132, 0.1196], ["W", 0.8085, 0.4784, 0.057], ["S", 0.4753, 0.1448, 0.9926], ["S", 0.4749, 0.1453, 0.1186], ["W", 0.9757, 0.8128, 0.0557], ["S", 0.6431, 0.4777, 0.9926], ["S", 0.6412, 0.4787, 0.1201], ["W", 0.9757, 0.3118, 0.0567], ["S", 0.6421, 0.9785, 0.9927], ["S", 0.6422, 0.9785, 0.1197], ["O", 0.1502, 0.1874, 0.4819], ["Y", 0.0561, 0.6388, 0.32], ["O", 0.046, 0.6204, 0.412], ["Y", 0.829, 0.204, 0.3553], ["O", 0.6232, 0.745, 0.3062], ["O", 0.6552, 0.2589, 0.6326], ["O", 0.1522, 0.0213, 0.7628], ["O", 0.5568, 0.3961, 0.2741], ["O", 0.8324, 0.7826, 0.2343], ["O", 0.3398, 0.9109, 0.8336], ["O", 0.7824, 0.1426, 0.2667], ["Y", 0.5605, 0.6955, 0.6845], ["Y", 0.8066, 0.5127, 0.832], ["O", 0.2043, 0.8306, 0.5061], ["O", 0.6513, 0.9212, 0.8435], ["O", 0.4648, 0.1106, 0.2398], ["Y", 0.1917, 0.9885, 0.665], ["O", 0.0765, 0.1077, 0.6554], ["Y", 0.2799, 0.7518, 0.4379], ["O", 0.345, 0.5932, 0.8626], ["O", 0.0346, 0.2942, 0.4086], ["Y", 0.9842, 0.4294, 0.4624], ["O", 0.8543, 0.4907, 0.2805], ["O", 0.6786, 0.001, 0.3854], ["O", 0.8984, 0.7203, 0.7906], ["Y", 0.9416, 0.3851, 0.7404], ["Y", 0.2437, 0.3269, 0.6861], ["O", 0.1439, 0.5828, 0.7736], ["O", 0.6937, 0.635, 0.8743], ["O", 0.9881, 0.7993, 0.6251], ["Y", 0.2271, 0.6704, 0.6838], ["O", 0.7943, 0.4662, 0.7449], ["Y", 0.4614, 0.4862, 0.8383], ["O", 0.933, 0.749, 0.3385], ["O", 0.8601, 0.0272, 0.5253], ["Y", 0.1505, 0.189, 0.8107], ["O", 0.5366, 0.1511, 0.7548], ["Y", 0.6823, 0.2766, 0.2535], ["O", 0.4608, 0.8266, 0.7179], ["O", 0.5483, 0.6594, 0.7794], ["Y", 0.8819, 0.3327, 0.6104], ["O", 0.3906, 0.9864, 0.6346], ["O", 0.8105, 0.6686, 0.5144], ["O", 0.3784, 0.9872, 0.4115], ["O", 0.0738, 0.9498, 0.4224], ["Y", 0.3211, 0.5366, 0.5688], ["O", 0.0744, 0.2796, 0.7443], ["O", 0.62, 0.2099, 0.3385], ["O", 0.3362, 0.5438, 0.6619], ["O", 0.7794, 0.8372, 0.4382], ["O", 0.1545, 0.5215, 0.2825], ["Y", 0.1316, 0.8218, 0.7949], ["O", 0.4478, 0.4137, 0.5599], ["Y", 0.9497, 0.0596, 0.4365], ["Y", 0.2688, 0.0612, 0.4782], ["Y", 0.5869, 0.0803, 0.45], ["Y", 0.2709, 0.3877, 0.4372], ["O", 0.0952, 0.0661, 0.2447], ["Y", 0.761, 0.812, 0.8079], ["Y", 0.8063, 0.9575, 0.2725], ["O", 0.353, 0.3554, 0.7674], ["O", 0.228, 0.6837, 0.5926], ["O", 0.3227, 0.2197, 0.872], ["Y", 0.3808, 0.5819, 0.298], ["O", 0.1329, 0.7922, 0.7102], ["Y", 0.9194, 0.0595, 0.7145], ["Y", 0.6921, 0.8055, 0.5245], ["Y", 0.1209, 0.4927, 0.8575], ["O", 0.3729, 0.7381, 0.3581], ["O", 0.2299, 0.0748, 0.5689], ["O", 0.9151, 0.0414, 0.8061], ["O", 0.4269, 0.2913, 0.447], ["O", 0.9133, 0.4641, 0.5406], ["O", 0.3719, 0.2281, 0.6714], ["Y", 0.469, 0.1405, 0.8368], ["O", 0.7782, 0.2781, 0.434], ["O", 0.2017, 0.8542, 0.3016], ["O", 0.5137, 0.6094, 0.4728], ["O", 0.8849, 0.354, 0.8293], ["Y", 0.834, 0.1439, 0.8615], ["Y", 0.4437, 0.7875, 0.8104], ["O", 0.0379, 0.6468, 0.872], ["Y", 0.8681, 0.6712, 0.6971], ["Y", 0.4594, 0.2246, 0.5926], ["O", 0.3202, 0.1475, 0.3271], ["O", 0.8152, 0.1711, 0.6873], ["O", 0.9916, 0.5057, 0.6635], ["Y", 0.5828, 0.7673, 0.3978], ["O", 0.3246, 0.4197, 0.2318], ["O", 0.7835, 0.8338, 0.7142], ["O", 0.3878, 0.4594, 0.3609], ["Y", 0.5745, 0.0607, 0.6877], ["Y", 0.0684, 0.1364, 0.5665], ["O", 0.5358, 0.7669, 0.5911], ["O", 0.4819, 0.1012, 0.5225], ["O", 0.5059, 0.8573, 0.4797], ["Y", 0.5116, 0.3314, 0.3647], ["Y", 0.8948, 0.7203, 0.4272], ["O", 0.6376, 0.1541, 0.89], ["Y", 0.7375, 0.6084, 0.2976], ["Y", 0.5958, 0.4779, 0.4913], ["Y", 0.4031, 0.881, 0.5616], ["O", 0.5839, 0.3768, 0.8221], ["Y", 0.0255, 0.6918, 0.5621], ["Y", 0.3481, 0.2221, 0.244], ["O", 0.9343, 0.0451, 0.3414], ["O", 0.0675, 0.2761, 0.874], ["O", 0.6411, 0.5507, 0.6776], ["Y", 0.0982, 0.9734, 0.331], ["Y", 0.5583, 0.3572, 0.7272], ["O", 0.2227, 0.5366, 0.4808], ["O", 0.1102, 0.3431, 0.5918], ["O", 0.6897, 0.5414, 0.3927], ["Y", 0.4184, 0.9919, 0.3214], ["H", 0.8895, 0.7788, 0.2055], ["H", 0.0999, 0.4473, 0.2572], ["H", 0.2512, 0.4092, 0.2076], ["H", 0.077, 0.0027, 0.2147], ["H", 0.5908, 0.0672, 0.9105], ["H", 0.0468, 0.6886, 0.9073], ["H", 0.289, 0.2034, 0.9089], ["H", 0.7047, 0.6647, 0.9116]]}, "structure_after_r2scan": {"lattice_angstrom": [[10.97, 0.0, 0.0], [-5.485, 9.5, 0.0], [0.0, 0.0, 24.58]], "sites_fractional": [["W", 0.0702, 0.6144, 0.0589], ["S", 0.737, 0.2818, 0.9952], ["S", 0.7375, 0.281, 0.123], ["W", 0.2367, 0.9475, 0.0578], ["S", 0.9025, 0.613, 0.995], ["S", 0.9037, 0.6153, 0.1228], ["W", 0.0685, 0.1129, 0.0568], ["S", 0.7355, 0.7807, 0.9946], ["S", 0.7358, 0.7806, 0.1218], ["W", 0.2375, 0.4485, 0.0582], ["S", 0.901, 0.1141, 0.9936], ["S", 0.9041, 0.1136, 0.1218], ["W", 0.404, 0.781, 0.0586], ["S", 0.0708, 0.4489, 0.9944], ["S", 0.0709, 0.4477, 0.1226], ["W", 0.4031, 0.2802, 0.0578], ["S", 0.0694, 0.9459, 0.9933], ["S", 0.0693, 0.9471, 0.121], ["W", 0.569, 0.6136, 0.0586], ["S", 0.2364, 0.2816, 0.9942], ["S", 0.2342, 0.2779, 0.1206], ["W", 0.7359, 0.9477, 0.0582], ["S", 0.4042, 0.615, 0.9944], ["S", 0.4034, 0.6145, 0.1226], ["W", 0.5703, 0.1143, 0.0588], ["S", 0.2373, 0.7804, 0.9947], ["S", 0.2372, 0.7818, 0.1224], ["W", 0.7369, 0.4477, 0.0591], ["S", 0.4047, 0.1138, 0.994], ["S", 0.4018, 0.1136, 0.1218], ["W", 0.9025, 0.7802, 0.0581], ["S", 0.5705, 0.4474, 0.9946], ["S", 0.5687, 0.4464, 0.1226], ["W", 0.9041, 0.2813, 0.0585], ["S", 0.5694, 0.9479, 0.9945], ["S", 0.5704, 0.9477, 0.1229], ["O", 0.1743, 0.1987, 0.4844], ["Y", 0.0805, 0.6529, 0.3198], ["O", 0.0542, 0.622, 0.4127], ["Y", 0.8798, 0.2281, 0.3534], ["O", 0.6127, 0.725, 0.3071], ["O", 0.6771, 0.2753, 0.6347], ["O", 0.2141, 0.039, 0.7874], ["O", 0.5828, 0.4091, 0.2764], ["O", 0.8477, 0.8263, 0.2417], ["O", 0.3676, 0.9084, 0.8361], ["O", 0.8163, 0.1704, 0.2677], ["Y", 0.5896, 0.7063, 0.6829], ["Y", 0.8271, 0.5146, 0.8287], ["O", 0.2252, 0.8407, 0.5057], ["O", 0.6765, 0.9189, 0.8467], ["O", 0.5025, 0.1248, 0.241], ["Y", 0.2234, 0.9978, 0.6578], ["O", 0.1084, 0.1178, 0.6584], ["Y", 0.2892, 0.757, 0.4362], ["O", 0.3647, 0.5908, 0.8592], ["O", 0.0801, 0.3169, 0.4064], ["Y", 0.0098, 0.4355, 0.463], ["O", 0.881, 0.5172, 0.277], ["O", 0.6506, 0.9808, 0.3593], ["O", 0.927, 0.7279, 0.7893], ["Y", 0.9735, 0.4022, 0.7364], ["Y", 0.2746, 0.3387, 0.6869], ["O", 0.1694, 0.5974, 0.7716], ["O", 0.7202, 0.6378, 0.8723], ["O", 0.0208, 0.8118, 0.6231], ["Y", 0.2605, 0.6919, 0.6827], ["O", 0.8237, 0.4773, 0.7416], ["Y", 0.4907, 0.4922, 0.8342], ["O", 0.9558, 0.7627, 0.3384], ["O", 0.8909, 0.0329, 0.5282], ["Y", 0.1702, 0.2, 0.8134], ["O", 0.5533, 0.1527, 0.7503], ["Y", 0.7126, 0.2967, 0.2608], ["O", 0.4895, 0.8375, 0.7171], ["O", 0.5779, 0.6695, 0.7761], ["Y", 0.9027, 0.3465, 0.6087], ["O", 0.4211, 0.9959, 0.6303], ["O", 0.8234, 0.6837, 0.5121], ["O", 0.3873, 0.9887, 0.4093], ["O", 0.092, 0.9656, 0.4206], ["Y", 0.3435, 0.5476, 0.5693], ["O", 0.1002, 0.291, 0.7444], ["O", 0.6535, 0.2334, 0.3473], ["O", 0.3615, 0.5564, 0.662], ["O", 0.7902, 0.8563, 0.4342], ["O", 0.1433, 0.4959, 0.2869], ["Y", 0.1589, 0.8198, 0.7977], ["O", 0.4636, 0.4194, 0.5601], ["Y", 0.9746, 0.0789, 0.4394], ["Y", 0.2897, 0.07, 0.4762], ["Y", 0.6033, 0.0809, 0.441], ["Y", 0.2975, 0.4014, 0.4419], ["O", 0.1477, 0.0879, 0.2421], ["Y", 0.7908, 0.82, 0.8049], ["Y", 0.7693, 0.9551, 0.2882], ["O", 0.3741, 0.3561, 0.7663], ["O", 0.2549, 0.6969, 0.592], ["O", 0.3547, 0.2614, 0.875], ["Y", 0.3765, 0.5683, 0.3004], ["O", 0.1667, 0.8158, 0.711], ["Y", 0.9405, 0.0749, 0.7113], ["Y", 0.7143, 0.8183, 0.5218], ["Y", 0.1407, 0.494, 0.8548], ["O", 0.3614, 0.72, 0.3574], ["O", 0.2564, 0.0822, 0.5682], ["O", 0.936, 0.0515, 0.8015], ["O", 0.4523, 0.3002, 0.4488], ["O", 0.9283, 0.4727, 0.5377], ["O", 0.3982, 0.2363, 0.668], ["Y", 0.4557, 0.1393, 0.827], ["O", 0.8225, 0.2376, 0.4391], ["O", 0.2232, 0.867, 0.2995], ["O", 0.5255, 0.6131, 0.4748], ["O", 0.9095, 0.3619, 0.824], ["Y", 0.8433, 0.1483, 0.8562], ["Y", 0.4706, 0.7909, 0.8101], ["O", 0.055, 0.6409, 0.875], ["Y", 0.9002, 0.6835, 0.6953], ["Y", 0.4856, 0.2331, 0.589], ["O", 0.3441, 0.1581, 0.3264], ["O", 0.8422, 0.1896, 0.6839], ["O", 0.0162, 0.5277, 0.6591], ["Y", 0.5811, 0.7529, 0.3977], ["O", 0.3464, 0.4227, 0.2297], ["O", 0.8143, 0.8476, 0.712], ["O", 0.4112, 0.4709, 0.3658], ["Y", 0.5995, 0.0668, 0.685], ["Y", 0.096, 0.1479, 0.5682], ["O", 0.5573, 0.7797, 0.5884], ["O", 0.5101, 0.1092, 0.5174], ["O", 0.5249, 0.8642, 0.4727], ["Y", 0.5302, 0.3451, 0.3658], ["Y", 0.9131, 0.7375, 0.4265], ["O", 0.6352, 0.1449, 0.8812], ["Y", 0.7581, 0.6264, 0.2977], ["Y", 0.6168, 0.4902, 0.4927], ["Y", 0.4297, 0.8911, 0.5566], ["O", 0.6076, 0.38, 0.816], ["Y", 0.0557, 0.6975, 0.5627], ["Y", 0.3807, 0.2318, 0.2438], ["O", 0.9429, 0.0603, 0.3439], ["O", 0.0724, 0.2746, 0.8779], ["O", 0.6723, 0.5645, 0.6757], ["Y", 0.1147, 0.9875, 0.3276], ["Y", 0.5926, 0.3644, 0.7207], ["O", 0.2403, 0.5498, 0.4833], ["O", 0.1268, 0.3531, 0.5914], ["O", 0.7086, 0.5581, 0.3935], ["Y", 0.4418, 0.0009, 0.3215], ["H", 0.9291, 0.8419, 0.2214], ["H", 0.083, 0.4336, 0.2589], ["H", 0.2562, 0.3926, 0.2132], ["H", 0.0774, 0.0447, 0.2144], ["H", 0.5842, 0.0443, 0.8883], ["H", 0.0722, 0.6912, 0.9088], ["H", 0.3177, 0.2491, 0.9113], ["H", 0.7267, 0.6747, 0.9084]]}, "definitions": "The barrier for holes is the channel's valence edge less the insulator's, and that for electrons is the insulator's conduction edge less the channel's. By our own rule, the glass's valence edge passes over one filled level for every 20 anions, which in oxides usually puts it 0.2 to 0.7 eV under the highest, and with nitrogen can put it further. Its conduction edge passes over up to as many empty levels that are spread over fewer than ten atoms.", "notes_on_the_results": {"caveats": ["Half or more of this design's stacks partly crystallised, so its mean barriers aren't those of a wholly amorphous insulator."], "why_null": "The main method's barriers for holes are left null, as their mean misses the measurements on this pair by over 1 eV. So are any other method's that miss by as much, and any estimate that is made from them. Those for electrons share the same line-up and weren't compared, so they're doubtful too."}, "run_times": ["r²SCAN and HSE06 on the channel in our DFT code, 2 runs (3 to 12 atoms): 22 to 28 s each on 16 vCPUs (AMD EPYC, Intel Xeon).", "melt, quench and vibrations of the glass with PET-MAD, 6 runs (100 atoms): 794 to 1,457 s each on 4 vCPUs (AMD EPYC, Intel Xeon).", "r²SCAN relaxation of the glass in our DFT code, 6 runs (100 atoms): 71 to 793 s each on 16 vCPUs (AMD EPYC, Intel Xeon).", "levels of the glass in our DFT code, once with HSE06 and twice with dielectric-dependent PBE0, 6 runs (100 atoms): 268 to 374 s each on 16 vCPUs (AMD EPYC, Intel Xeon).", "melt and quench of the film with PET-MAD, 16 runs (122 atoms): 1,244 to 1,571 s each on 4 vCPUs (AMD EPYC).", "relaxation of the sheet on the film with PET-MAD and D3, 16 runs (158 atoms): 348 to 735 s each on 4 vCPUs (AMD EPYC).", "r²SCAN+rVV10 relaxation of the stack in our DFT code, 16 runs (158 atoms): 58 to 243 s each on 16 vCPUs (AMD EPYC, Intel Xeon)."]}